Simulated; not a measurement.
{"film": "amorphous In–Ga–Zn oxide (In:Ga:Zn = 2:1:2)", "defect": "a proton", "series": "Protons in whole cells of amorphous In–Ga–Zn oxides, from film to film", "method": "Plane-wave PAW DFT in our DFT code, at the one k-point (¼, ¼, ¼) and at the film's own fixed lattice. r²SCAN found the structures, with the middle of a smooth cutoff at 330 eV in the searches and then at 540 eV. HSE06, DD-PBE0 and HISS are single points at those structures, at 510 eV. DD-PBE0 has 1/ε∞ = 0.265 of exact exchange, by the film's calculated ε∞, and HISS is a double range-separated hybrid. An even number of electrons was relaxed without spin, and then tested for a lower magnetic state in r²SCAN, but not in the hybrids. \"HSE06, relaxed\" has each structure converged again in HSE06. The search alone was at the k-point (½, ½, ½). A site is named by the metals about its O in the perfect film. The proton was relaxed from three starts on every O, and from more on the lower ones, with no anneal of the film. The hydride was relaxed in holes throughout the cell, and again about the lowest. A minimum or a hop wasn't kept if its atoms that move over 0.5 Å are 20 or more, and form a chain across the cell, and so join their own images. A glass can relax for good when it's disturbed. So at low or limiting minima the defect was undone and the film relaxed, and any gain of over 0.05 eV was added back there, and at each minimum that is nearer to that film than to the first. That test can miss a gain, so a low site may still owe some of its depth to one. It can also find a gain that a form hadn't taken, which puts that form too high. At −1, H was also searched throughout the cell as a hydroxyl beside two electrons that metals trap, mostly by drawing two metals together as the O between them made way. That search was at (¼, ¼, ¼), and passed over any form whose undoing left the glass itself lower. Each such form has its own correction for images. It had no hops, so how fast it arises is unknown. Hops between those minima were then tried in rounds, the likeliest to carry the flow first, by nudged elastic bands or from guessed saddles, and each saddle was converged and relaxed down both sides. It gets the lesser of their gains, and lies no lower than either. A converged elastic band also joins its own ends, at its top, and a low one that failed to was run longer, with twice the images. A band can step over a narrow saddle or a gain, or pass through a minimum or a hop that spans the cell, and so may join its ends too low. The search paired only minima whose O lie within 3.5 Å in the perfect film, and tried at most two hops between two O. But the film can shift two O together, so a last stage also allowed pairs whose O lie further apart, and any hop that was guessed to be low. It tried those that were likely to lower the way across, in up to six rounds. The long-range barrier is the top of the lowest way that was found from a site to its own periodic image, over the cell's lowest site, without the zero-point energy. The diffusivity D is that of one defect in equilibrium on the whole periodic network, as the mean of three axes. The search aims at the lowest way in any direction, so D is often that of one channel, which repeats from cell to cell. Rates are from harmonic transition-state theory with quantum modes and no thermal expansion, times Skodje and Truhlar's tunnelling factor for a parabolic barrier. A prefactor is one saddle's rate divided by exp(−barrier/kT), so it includes the zero-point energy, which the barrier leaves out. Every method's rate has r²SCAN's prefactor, in which any other mode within 15 cm⁻¹ of zero counts as 15. The modes are the whole cell's, at the search's settings. A site's share of the time includes its vibrations' free energy, and a rate from the lowest site counts only for that site's share. Only the sites and saddles that matter most were converged at 540 eV, and have their own hybrids and modes. The rest keep the search's energies, moved as those moved on average, though a hybrid can reorder them by a few tenths of an eV. A linear fit of ours, of the hybrids' energies to interatomic distances, then picked any further minima of charge +1 that a hybrid might put under the lowest, and up to three of those were converged too. One was passed over if it lay in another relaxed film, or if its own or a neighbour's undoing showed a gain in r²SCAN, or by that fit one of over half its depth in a hybrid. No value is the fit's. It also picked saddles to converge, where their assumed heights made a hybrid's way across seem too low or too high. A step's free energy is never taken as lower than that of either end. Where unconverged minima more than halved D in that way, the weightiest were converged too. A missed hop would make D too low, and a missed deeper site too high. A real film also has rarer and deeper sites than one cell, and other defects that trap, so fewer defects should move more slowly there. A formation energy has the Fermi level at the same method's conduction edge, with the atoms at rest, counts O from ½O₂ and H from ½H₂, and has Kumagai and Oba's correction for a charge's images, as the mean over the cell's converged structures at that charge. The level is the Fermi level at which the lowest forms that were found at the two charges tie, wherever they lie in the cell. It's counted from that edge, so one in the gap is negative. D at the edge is for the Fermi level at the conduction edge, if the proton freely becomes the cell's lowest hydride or, where that was searched, its lowest hydroxyl beside two trapped electrons, which are assumed not to move. It counts H's own three modes in each. A hydride can in fact hop, which may raise it by several decades where the (+1/−1) level is in the gap, while a lower form at −1 would lower it. In, Ga and Zn count as bonded to O within 2.65, 2.35 and 2.5 Å, and to H within 2.45, 2.2 and 2.25. A bond to O is broken or made if it passes that by 0.15 Å on both sides.", "film's_making": "The film is modelled by 7 cubic, periodic and stoichiometric cells of 161 atoms, with no surface and no hydrogen of their own. A learned potential cooled each from a melt, at 10 K/ps from 1,900 to 700 K, at no pressure. 1 more of this film's cells was dropped for beginning to crystallise. r²SCAN relaxed the cells to zero pressure, though a cube keeps a shear stress of about 1 GPa, and aged them: it put a vacancy (neutral, and +2) or a proton at each O, or a hydride beside each metal atom, relaxed, undid that and relaxed again, and kept any form that was over 0.04 eV lower with no O–O or metal–metal bond. A wider search can still find lower ones. A sputtered or ALD film isn't made so, and its structure may differ.", "known_errors": "In six cells of different compositions, r²SCAN's search went on with more starts at every O and about 70% more hops, but within its limits on which minima it pairs. That moved the barrier by at most 0.04 eV (3%), and D at 300 °C by at most 0.4 of a decade. An anneal by a learned potential, of 32 ps at up to 900 K, then led to a deeper site in two, by 0.12 and 0.18 eV (9 and 15% of the barrier, and about a decade in D), or in all six, by up to 0.5, if changes that span the cell count. In 14 cells the lowest site and the two weightiest saddles were converged again in a cell eight times as large, in r²SCAN at the lower cutoff and with no new search. The heights of 27 saddles moved by 0.12 eV (root mean square; 9% of the mean barrier), and by up to 0.3, while 1 didn't converge. None of those cells was of lowered density. Some of a site's depth in a hybrid may be a gain of the film's that r²SCAN lacks. The remaining tests were of single hops in such films. At the full cutoff and with opposite finite differences, 12 hops' r²SCAN prefactors moved by 0.08 of a decade (root mean square; 20%), but the harmonic approximation itself wasn't tested. At the same structures, 31 r²SCAN barriers differed in VASP by 0.05 eV (root mean square; 6%). Against the RPA at the same structures, 36 barriers of defects with H were on average 12% lower in r²SCAN, and 7 to 8% in HSE06 and DD-PBE0, while HISS's scattered by 12%. For 24 of bare vacancies, the root mean square difference was 5% in HSE06 and DD-PBE0, 10% in r²SCAN and 14% in HISS.", "lab_check": "For H⁺ in crystalline In₂O₃, HSE06's diffusivity at 450 °C was 6 times the measured one, within our bar of 30 times, but its activation energy was 44% (0.21 eV) too high, which misses our bar of 25%. In amorphous InGaZnO₄, HSE06's diffusivity (a geometric mean of eight cells) was off from four measured ones by a factor of 12 (from the logarithms' root mean square), within the bar of 30, being about 12 times too low at 100 °C and 19 times too high at 400. Its activation energy was 54% (0.44 eV) over the slope through those four, which misses the bar of 25%, and the other methods' were 46 to 68% over. The search was widened after the first comparison, in which HSE06 had a factor of 14 and 61%. The four are from one study, by way of a later paper's figure, of films rich in H whose ratio we took to be 1:1:1, and don't lie on one line: deuterium's slope up to 200 °C is 0.89 eV, and H's from 300 °C is 1.29. In crystalline ZnO, where we set no bar as measured slopes disagree, HSE06's diffusivity at 300 °C was about 85 times two measured ones, which traps may lower. Models of films' anneals and transistors' drift that were built on like calculations have missed their tests against measurements.", "cell": {"name": "cell 2", "atoms": "In28 Ga14 Zn28 O91", "side_Å": 12.71, "film's_density_g/cm³": 6.03, "defects_per_cm³": "5e+20"}, "search": "411 relaxations and 371 tried hops (11 of them in the last stage) gave 316 minima and 293 saddles that were kept. Of those, 4 sites and 19 tops were converged at 540 eV and kept, which in r²SCAN at 300 °C have 100% of the defect's time and 79% of the resistance. The main ones are given.", "lowest_sites": [{"site": "O 80 (In2Zn)", "hydrogen": [{"nearest_O_Å": 0.985, "next_O_Å": 1.74, "between_those_O_Å": 2.7, "nearest_O's_metals": "In at 2.08 Å (4 O), In at 2.15 Å (6 O)", "Bader_charge_e": 0.61}], "film's_change": {"furthest_move": "O by 0.64 Å", "move_over_0.5_Å": "1 O, 1 In and 1 Zn", "bonds_broken": "1 In–O, 2 Ga–O and 1 Zn–O", "bonds_made": "1 In–O"}, "over_the_lowest_eV": {"r²SCAN": 0.0, "HSE06": 0.0, "DD-PBE0": 0.0, "HISS": 0.0, "HSE06, relaxed": 0.0}, "share_of_the_defect's_time_in_r²SCAN": {"100 °C": "17%", "400 °C": "18%"}}, {"site": "O 80 (In2Zn)", "hydrogen": [{"nearest_O_Å": 0.989, "next_O_Å": 1.72, "between_those_O_Å": 2.7, "nearest_O's_metals": "In at 2.10 Å (4 O), In at 2.18 Å (6 O)", "Bader_charge_e": 0.61}], "film's_change": {"furthest_move": "In by 0.30 Å"}, "over_the_lowest_eV": {"r²SCAN": 0.0, "HSE06": 0.06, "DD-PBE0": 0.07, "HISS": 0.19, "HSE06, relaxed": 0.06}, "share_of_the_defect's_time_in_r²SCAN": {"100 °C": "67%", "400 °C": "57%"}}], "lowest_way_across_in_r²SCAN": {"steps": 20, "sites": "O 126 (In2Ga), O 86 (GaZn3), O 125 (InZn3), O 129 (In2GaZn), O 74 (In2GaZn), O 114 (InGaZn), O 133 (In3), O 80 (In2Zn), O 83 (InGaZn), O 73 (InGaZn2), O 91 (In2Zn2), O 126 (In2Ga)"}, "limiting_steps": [{"step": "the proton moves to another O", "top": "a saddle", "sites": ["In2Zn2", "In2GaZn"], "H_moves_Å": 2.1, "film's_change": {"furthest_move": "O by 0.84 Å", "move_over_0.5_Å": "3 O", "bonds_made": "1 Zn–O"}, "hydrogen": [{"nearest_O_Å": 1.212, "next_O_Å": 1.3, "between_those_O_Å": 2.51, "nearest_O's_metals": "Zn at 1.99 Å (4 O), In at 2.06 Å (6 O), In at 2.29 Å (6 O)", "Bader_charge_e": 0.6}], "atoms_within_3.5_Å_of_the_moving_H_xyz": "H 0.00 0.00 0.00; O 0.81 -0.02 -0.90; O -0.78 0.06 1.04; Zn -1.63 1.72 0.51; Zn 0.91 -2.01 -1.03; In 1.02 -0.45 2.29; O 1.80 -1.69 0.65; O -1.15 2.18 -1.39; In 0.63 1.38 -2.40; O 2.04 1.24 1.58; In 2.90 0.18 0.02; O -0.78 -2.62 -1.50; O 1.84 2.60 -1.08; In 1.23 3.04 0.81; Ga -2.56 1.14 -2.08", "imaginary_wavenumber_cm⁻¹": 1139, "over_the_lowest_site_eV": {"r²SCAN": 1.58, "HSE06": 1.7, "DD-PBE0": 1.73, "HISS": 1.94, "HSE06, relaxed": 1.7}, "prefactor_from_r²SCAN's_lowest_site_THz": {"100 °C": 46000.0, "200 °C": 12000.0, "300 °C": 6000.0, "400 °C": 3700.0}, "share_of_the_network's_resistance_in_r²SCAN": {"100 °C": "27%", "400 °C": "16%"}}, {"step": "the proton turns on its O", "top": "a saddle", "sites": ["In3"], "H_moves_Å": 2.47, "film's_change": {"furthest_move": "O by 0.59 Å", "move_over_0.5_Å": "1 O"}, "hydrogen": [{"nearest_O_Å": 0.963, "next_O_Å": 2.38, "between_those_O_Å": 3.29, "nearest_O's_metals": "In at 2.15 Å (5 O), In at 2.16 Å (6 O)", "Bader_charge_e": 0.53}], "atoms_within_3.5_Å_of_the_moving_H_xyz": "H 0.00 0.00 0.00; O -0.77 -0.54 -0.22; In 0.91 0.52 1.97; O 2.29 0.65 0.10; In -0.73 0.01 -2.30; O -0.23 2.14 1.50; O 1.38 -0.16 -2.32; In -1.74 -1.73 1.28; O -0.14 2.14 -1.93; O 1.74 -1.51 2.00; Zn 2.70 -1.07 -0.98; O -0.81 -0.60 2.93; Zn 1.97 1.74 -1.72; In -0.33 3.28 -0.17", "imaginary_wavenumber_cm⁻¹": 556, "over_the_lowest_site_eV": {"r²SCAN": 1.41, "HSE06": 1.53, "DD-PBE0": 1.55, "HISS": 1.75, "HSE06, relaxed": 1.52}, "prefactor_from_r²SCAN's_lowest_site_THz": {"100 °C": 360.0, "200 °C": 290.0, "300 °C": 260.0, "400 °C": 250.0}, "share_of_the_network's_resistance_in_r²SCAN": {"100 °C": "24%", "400 °C": "12%"}, "sets_the_barrier_in": ["HSE06", "DD-PBE0", "HSE06, relaxed"]}, {"step": "the proton moves to another O", "top": "a saddle", "sites": ["In3Zn", "InGaZn"], "H_moves_Å": 1.94, "film's_change": {"furthest_move": "Zn by 1.81 Å", "move_over_0.5_Å": "2 Zn, 1 O and 1 In", "bonds_broken": "1 In–O and 3 Zn–O", "bonds_made": "1 In–O, 2 Ga–O and 3 Zn–O"}, "hydrogen": [{"nearest_O_Å": 1.136, "next_O_Å": 1.28, "between_those_O_Å": 2.37, "nearest_O's_metals": "Zn at 2.08 Å (4 O), In at 2.12 Å (6 O), In at 2.18 Å (5 O)", "Bader_charge_e": 0.6}], "atoms_within_3.5_Å_of_the_moving_H_xyz": "H 0.00 0.00 0.00; O -0.25 0.63 0.91; O -0.23 -0.77 -1.00; Zn -1.94 -0.23 0.05; Ga 0.68 -2.31 -0.53; In 1.13 2.21 0.61; In -0.64 0.83 -2.36; In 0.71 -0.60 2.43; O -0.15 -2.32 1.51; O 0.19 2.46 -1.30; O 2.24 -1.65 0.36; O -2.69 1.05 -1.17; O 2.27 0.80 2.01", "imaginary_wavenumber_cm⁻¹": 298, "over_the_lowest_site_eV": {"r²SCAN": 1.46, "HSE06": 1.58, "DD-PBE0": 1.62, "HISS": 1.92, "HSE06, relaxed": 1.58}, "prefactor_from_r²SCAN's_lowest_site_THz": {"100 °C": 2300.0, "200 °C": 1000.0, "300 °C": 610.0, "400 °C": 430.0}, "share_of_the_network's_resistance_in_r²SCAN": {"100 °C": "15%", "400 °C": "15%"}}, {"step": "the proton turns on its O", "top": "a saddle", "sites": ["In2Ga"], "H_moves_Å": 2.51, "film's_change": {"furthest_move": "O by 0.61 Å", "move_over_0.5_Å": "1 O"}, "hydrogen": [{"nearest_O_Å": 0.97, "next_O_Å": 2.05, "between_those_O_Å": 2.82, "nearest_O's_metals": "In at 2.08 Å (4 O), In at 2.20 Å (5 O)", "Bader_charge_e": 0.58}], "atoms_within_3.5_Å_of_the_moving_H_xyz": "H 0.00 0.00 0.00; O -0.46 -0.84 0.14; O 1.95 0.57 -0.27; Ga 1.09 -0.03 -1.88; In -0.85 -0.74 2.18; O -0.10 1.52 -2.05; O 0.62 0.68 2.52; Zn -1.30 2.44 -0.79; In -1.31 -2.26 -1.31; O -0.30 -1.12 -2.70; O -2.71 1.38 -0.01; In 2.59 -0.02 1.76; Zn 0.81 2.57 1.82; O -0.09 3.42 0.35; O 2.21 -1.63 -2.10; O 2.51 -2.12 1.17", "imaginary_wavenumber_cm⁻¹": 389, "over_the_lowest_site_eV": {"r²SCAN": 1.42, "HSE06": 1.47, "DD-PBE0": 1.49, "HISS": 1.64, "HSE06, relaxed": 1.48}, "prefactor_from_r²SCAN's_lowest_site_THz": {"100 °C": 360.0, "200 °C": 320.0, "300 °C": 300.0, "400 °C": 290.0}, "share_of_the_network's_resistance_in_r²SCAN": {"100 °C": "8%", "400 °C": "3%"}, "sets_the_barrier_in": ["r²SCAN"]}, {"step": "the proton turns on its O", "top": "a saddle", "sites": ["In2Ga"], "H_moves_Å": 1.57, "film's_change": {"furthest_move": "In by 1.15 Å", "move_over_0.5_Å": "1 In and 1 O", "bonds_broken": "2 In–O", "bonds_made": "1 In–O and 1 Ga–O"}, "hydrogen": [{"nearest_O_Å": 0.975, "next_O_Å": 2.19, "between_those_O_Å": 3.13, "nearest_O's_metals": "Ga at 2.12 Å (6 O), In at 2.14 Å (4 O), In at 2.26 Å (5 O)", "Bader_charge_e": 0.58}], "atoms_within_3.5_Å_of_the_moving_H_xyz": "H 0.00 0.00 0.00; O -0.68 0.44 -0.54; O 1.92 -0.76 0.74; O -0.91 -1.23 1.64; In -1.76 1.25 1.12; Ga 0.49 1.25 -2.12; In 0.46 -2.42 0.59; O 1.60 1.92 -0.70; In -1.77 -1.08 -1.82; O 0.01 2.06 1.91; In 2.08 1.36 1.32; O 1.66 -0.30 -2.46; O -0.71 -2.70 -1.20; Zn 2.65 -1.25 -1.09; O -0.82 0.14 -3.20", "imaginary_wavenumber_cm⁻¹": 60, "over_the_lowest_site_eV": {"r²SCAN": 1.28, "HSE06": 1.44, "DD-PBE0": 1.47, "HISS": 1.73, "HSE06, relaxed": 1.44}, "prefactor_from_r²SCAN's_lowest_site_THz": {"100 °C": 63.0, "200 °C": 53.0, "300 °C": 48.0, "400 °C": 46.0}, "share_of_the_network's_resistance_in_r²SCAN": {"100 °C": "0%", "400 °C": "1%"}, "sets_the_barrier_in": ["HISS"]}], "long-range_barrier_eV": {"r²SCAN": 1.42, "HSE06": 1.53, "DD-PBE0": 1.55, "HISS": 1.73, "HSE06, relaxed": 1.52}, "its_range_across_methods": {"eV": 0.31, "percent_of_their_mean": 20}, "that_barrier_plus_the_lowest_site's_formation_energy_eV": {"r²SCAN": -0.03, "HSE06": 0.17, "DD-PBE0": 0.52, "HISS": 0.51, "HSE06, relaxed": 0.2}, "level_(+1/−1)_between_the_lowest_forms,_with_H⁻_alone_at_−1,_from_the_conduction_edge_eV": {"r²SCAN": 1.15, "HSE06": 1.04, "DD-PBE0": 0.68, "HISS": 0.77, "HSE06, relaxed": 1.0}, "that_level_with_the_lower_of_H⁻_and_a_hydroxyl_beside_two_trapped_electrons_eV": {"r²SCAN": 1.01, "HSE06": 0.84, "DD-PBE0": 0.48, "HISS": 0.51, "HSE06, relaxed": 0.8}, "methods_agree_on_that_one's_sign": true, "diffusivity": {"100 °C": {"log10_of_D_in_cm²/s": {"r²SCAN": -19.4, "HSE06": -20.5, "DD-PBE0": -20.7, "HISS": -23.0, "HSE06, relaxed": -20.4}, "range_in_decades": 3.6, "log10_of_D_at_the_edge": "the same", "proton's_over_deuteron's_in_r²SCAN": 2.4}, "200 °C": {"log10_of_D_in_cm²/s": {"r²SCAN": -15.4, "HSE06": -16.3, "DD-PBE0": -16.5, "HISS": -18.2, "HSE06, relaxed": -16.2}, "range_in_decades": 2.8, "log10_of_D_at_the_edge": "the same", "proton's_over_deuteron's_in_r²SCAN": 1.9}, "300 °C": {"log10_of_D_in_cm²/s": {"r²SCAN": -12.9, "HSE06": -13.5, "DD-PBE0": -13.7, "HISS": -15.1, "HSE06, relaxed": -13.5}, "range_in_decades": 2.2, "log10_of_D_at_the_edge": "the same", "proton's_over_deuteron's_in_r²SCAN": 1.7}, "400 °C": {"log10_of_D_in_cm²/s": {"r²SCAN": -11.1, "HSE06": -11.6, "DD-PBE0": -11.7, "HISS": -12.9, "HSE06, relaxed": -11.6}, "range_in_decades": 1.8, "log10_of_D_at_the_edge": "the same", "proton's_over_deuteron's_in_r²SCAN": 1.6}}, "Arrhenius_fit_of_D": {"activation_energy_eV": {"r²SCAN": 1.38, "HSE06": 1.47, "DD-PBE0": 1.5, "HISS": 1.68, "HSE06, relaxed": 1.47}, "log10_of_D0_in_cm²/s": {"r²SCAN": -0.8, "HSE06": -0.6, "DD-PBE0": -0.5, "HISS": -0.4, "HSE06, relaxed": -0.6}}, "notes": ["The defect was undone at 40 minima of charge +1, and the film gained under 0.05 eV at each.", "At 540 eV, 1 of the search's low minima became the same structure as another, which is counted once."], "run_times": ["rough r²SCAN relaxations of a search, in our DFT code, 43 runs (161 atoms): 36 to 152 s each on 4 vCPUs (AMD EPYC, Intel Xeon).", "rough r²SCAN searches for saddles, from guesses or nudged elastic bands, with their descents, in our DFT code, 120 runs (162 atoms): 682 to 4,235 s each on 4 vCPUs (AMD EPYC, Intel Xeon).", "rough r²SCAN nudged elastic bands with twice the images, and their saddles and descents, in our DFT code (162 atoms): 1,321 s on 8 vCPUs (AMD EPYC).", "rough r²SCAN searches for saddles, from guesses or nudged elastic bands, with their descents, in our DFT code, 11 runs (162 atoms): 173 to 407 s each on 8 vCPUs (AMD EPYC, Intel Xeon).", "rough r²SCAN relaxations of a search, in our DFT code, 3 runs (161 atoms): 28 to 84 s each on 8 vCPUs (Intel Xeon).", "r²SCAN relaxation and single point, in our DFT code, 5 runs (162 atoms): 12 to 14 s each on one H200.", "single points in HSE06, DD-PBE0, HISS, with the search for lower states, in our DFT code, 17 runs (162 atoms): 35 to 55 s each on one H200.", "HSE06 relaxation and single point, in our DFT code, 5 runs (162 atoms): 19 to 23 s each on one H200.", "the whole cell's rough r²SCAN force constants, by finite differences, in our DFT code, 17 runs (162 atoms): 109 to 141 s each on one H200.", "r²SCAN saddle search and single point, in our DFT code, 12 runs (162 atoms): 13 to 17 s each on one H200.", "HSE06 saddle search and single point, in our DFT code, 12 runs (162 atoms): 26 to 36 s each on one H200.", "the molecule H₂ in each method, in our DFT code (2 atoms): 104 s on one H200.", "r²SCAN saddle search and single point, in our DFT code, 7 runs (162 atoms): 214 to 692 s each on 8 vCPUs (AMD EPYC, Intel Xeon).", "single points in HSE06, DD-PBE0, HISS, with the search for lower states, in our DFT code, 7 runs (162 atoms): 37 to 54 s each on one H100.", "HSE06 saddle search and single point, in our DFT code, 7 runs (162 atoms): 29 to 36 s each on one H100.", "the whole cell's rough r²SCAN force constants, by finite differences, in our DFT code, 7 runs (162 atoms): 130 to 185 s each on one H100."]}